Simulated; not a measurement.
{"formula": "La2Pd4ZnSi3", "space_group": "P-4m2", "property": "Bader charges", "method": {"name": "r²SCAN, with Bader's analysis of the density", "program": "our DFT code", "known_error": "In our tests on over 100 crystals, our DFT code's and VASP's mean charges of an element differed by 0.01 e in the median, and by about 0.3 e at most, in perchlorates, where our DFT code's match a calculation with all the electrons."}, "notes": ["Sites are numbered by element in the order of the structure's list, and are given only where an element's atoms differ by 0.05 e or more.", "A Bader charge is not an oxidation state: in a salt it's usually smaller, and in an alloy it also counts how the atoms share the space.", "Our own script averages the atoms' charges, and gives any maximum of the density on a bond between two like atoms of a non-metal or metalloid to those atoms.", "Electrons between the atoms, as in an electride, count as an atom's unless the density has a maximum there."], "values": {"mean_charges_e": {"La": 1.6, "Pd": -0.94, "Zn": 0.25, "Si": 0.1}, "charges_of_unlike_sites_e": {"Pd1": -0.79, "Pd2": -0.81, "Pd3": -1.07, "Si1": -0.02, "Si2": 0.16}, "mean_basin_volumes_Å3": {"La": 21.0, "Pd": 20.4, "Zn": 13.7, "Si": 16.1}}, "structure": {"cell": {"a": 4.311, "c": 9.982}, "sites": [["La", "2g", 0, 0.5, 0.2523], ["Pd", "1a", 0, 0, 0], ["Pd", "1b", 0.5, 0.5, 0], ["Pd", "2g", 0, 0.5, 0.6286], ["Zn", "1c", 0.5, 0.5, 0.5], ["Si", "1d", 0, 0, 0.5], ["Si", "2g", 0, 0.5, 0.8738]], "relaxed_in": "r²SCAN", "starting_structure": "a calculated one from the Alexandria database"}, "ground_state": {"method": "r²SCAN", "program": "our DFT code", "energy_above_hull_meV_per_atom": 7, "magnetic_order": "none"}, "run_times": {"this_property": ["Our DFT code, r²SCAN single point with Bader charges (10 atoms, 486 k-points): 42 s on 4 vCPUs (AMD EPYC)."]}}